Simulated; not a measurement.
{"formula": "RhSbS3", "space_group": "Pnma", "property": "spin–orbit splittings at the band edges", "method": {"name": "r²SCAN with spin–orbit coupling", "program": "dft", "known_error": "In our tests on 11 semiconductors with no atom heavier than tellurium, r²SCAN's split-off energies were typically 5% under the measured ones (in Carrier and Wei, arXiv:cond-mat/0403409), while its gaps are usually too narrow, and its spin splittings have had only one test against measurement (Sakano et al., arXiv:1205.3005)."}, "notes": ["The bands, and so the gap, were made self-consistent with spin–orbit coupling, with no atom moved.", "The crystal has an inversion, which with time reversal keeps every level twofold, so no band's spins are split.", "Coordinates of k are in the reciprocal axes of the conventional cell."], "caution": "The crystal's structure or ground state is in some doubt; see the notes after the results.", "values": {"r²SCAN_gap_without_the_coupling_eV": 0.76, "r²SCAN_gap_with_the_coupling_eV": 0.75, "valence_top_at": "Γ", "conduction_bottom_at": "near k = (0, 0.5, 0.46)", "valence_spin_splitting_meV": 0, "valence_spin_splitting_coefficient_α_eV_Å": 0, "conduction_spin_splitting_meV": 0, "conduction_spin_splitting_coefficient_α_eV_Å": 0}, "structure": {"cell": {"a": 8.754, "b": 3.666, "c": 12.498}, "sites": [["Rh", "4c", 0.1637, 0.25, 0.048], ["Sb", "4c", 0.0108, 0.25, 0.6697], ["S", "4c", 0.1745, 0.25, 0.4948], ["S", "4c", 0.2989, 0.25, 0.2109], ["S", "4c", 0.4952, 0.25, 0.6014]], "relaxed_in": "r²SCAN", "starting_structure": "a calculated one from the Alexandria database"}, "ground_state": {"method": "r²SCAN", "program": "dft", "energy_above_hull_meV_per_atom": 12, "magnetic_order": "none"}, "notes_on_the_results": {"notes": ["Without the coupling, neither edge is a threefold level that lies clear of the other bands, so no split-off energy is given.", "The remaining notes are on the crystal's structure and ground state.", "Without spin–orbit coupling, a narrow gap in r²SCAN of a compound of Sb, Te, Hg or Tl can be too wide as well as too narrow."]}, "run_times": {"this_property": ["r²SCAN+SOC single point with band energies (20 atoms, 48 k-points, with a search for the band edges over many further k-points): 30 s on 16 vCPUs (AMD EPYC)."]}}